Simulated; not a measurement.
{"formula": "ZrV8W3", "space_group": "P3m1", "property": "electric field gradients and quadrupole couplings", "method": {"name": "r²SCAN", "program": "dft", "known_error": "In our tests on 74 crystals, 83 quadrupole couplings of various elements lay typically 10% from the measured ones, and within 25% four times in five, though small ones can be far off."}, "notes": ["The gradients are for atoms at rest. Vzz is the tensor's principal value of largest size. A coupling is the size of eQVzz/h, for the isotope's tabulated quadrupole moment Q (Stone, IAEA, INDC(NDS)-0833, 2021). A site's number counts its element's sites in the structure's order.", "Spin–orbit coupling is left out, which can move the gradients at and beside W. In our tests it moved some heavy elements' by next to nothing, and Bi's in Bi₂Se₃ by over half.", "We haven't compared a gradient at W1, W2 and W3 with measurement, so the known error doesn't cover it."], "caution": "Some of these results are doubtful; see the notes after them.", "values": {"sites": {"Zr": {"Vzz_1e21_V_per_m2": 2.43, "asymmetry": 0.0, "isotope": "91Zr", "quadrupole_coupling_size_MHz": 10.3, "highest_NQR_line_MHz": 3.1}, "V1": {"Vzz_1e21_V_per_m2": 0.36, "asymmetry": 0.0, "Vzz_axis": "along c", "isotope": "51V", "quadrupole_coupling_size_MHz": 0.455, "highest_NQR_line_MHz": 0.098}, "V2": {"Vzz_1e21_V_per_m2": 3.03, "asymmetry": 0.0, "Vzz_axis": "along c", "isotope": "51V", "quadrupole_coupling_size_MHz": 3.8, "highest_NQR_line_MHz": 0.815}, "V3": {"Vzz_1e21_V_per_m2": 2.22, "asymmetry": 0.29, "Vzz_axis": "at 24° to its shortest bond (to V)", "isotope": "51V", "quadrupole_coupling_size_MHz": 2.79, "highest_NQR_line_MHz": 0.593}, "V4": {"Vzz_1e21_V_per_m2": 1.84, "asymmetry": 0.14, "Vzz_axis": "at 33° to its shortest bond (to V)", "isotope": "51V", "quadrupole_coupling_size_MHz": 2.32, "highest_NQR_line_MHz": 0.495}, "W1": {"Vzz_1e21_V_per_m2": -1.93, "asymmetry": 0.0}, "W2": {"Vzz_1e21_V_per_m2": 5.09, "asymmetry": 0.0}, "W3": {"Vzz_1e21_V_per_m2": -1.23, "asymmetry": 0.0}}}, "structure": {"cell": {"a": 5.003, "c": 8.097}, "sites": [["Zr", "1a", 0, 0, 0], ["V", "1b", "1/3", "2/3", 0.0615], ["V", "1b", "1/3", "2/3", 0.56], ["V", "3d", 0.1646, 0.8354, 0.3181], ["V", "3d", 0.5024, 0.4976, 0.8044], ["W", "1a", 0, 0, 0.6174], ["W", "1c", "2/3", "1/3", 0.1283], ["W", "1c", "2/3", "1/3", 0.5001]], "relaxed_in": "r²SCAN", "starting_structure": "a calculated one from the Alexandria database"}, "ground_state": {"method": "r²SCAN", "program": "dft", "energy_above_hull_meV_per_atom": 39, "magnetic_order": "none"}, "notes_on_the_results": {"notes": ["At V1, a coarser mesh of k-points changes the gradient by 25%.", "At V2, a coarser mesh of k-points changes the gradient by 5%.", "By Löwdin's projections, V2's d orbitals hold 4.05 electrons, and dxy + dx²−y² − (dxz + dyz)/2 − dz² is −0.30, with z along the axis of Vzz; V3's d orbitals hold 4.03 electrons, and dxy + dx²−y² − (dxz + dyz)/2 − dz² is −0.15, with z along the axis of Vzz; V4's d orbitals hold 4.03 electrons, and dxy + dx²−y² − (dxz + dyz)/2 − dz² is −0.11, with z along the axis of Vzz. These counts move charge from anions to cations, so they compare only between sites with like neighbours, and to about 0.03 electron. A positive imbalance makes Vzz more positive, but uneven p orbitals, which aren't counted, often outweigh it.", "At Zr, W1, W2 and W3, a coarser mesh of k-points may change the gradient by up to a quarter, or by 0.04 × 10²¹ V/m² where it is small."]}, "run_times": {"this_property": ["r²SCAN single point with electric field gradients (12 atoms, 1,352 k-points): 21 s on 16 vCPUs (AMD EPYC).", "r²SCAN single point with electric field gradients (12 atoms, 600 k-points): 52 s on 4 vCPUs (AMD EPYC).", "r²SCAN single point (12 atoms, 600 k-points): 59 s on 4 vCPUs (AMD EPYC).", "Together these used 13 vCPU-minutes."]}}